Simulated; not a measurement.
{"formula": "SrUBr6", "space_group": "C2/c", "property": "Bader charges", "method": {"name": "r²SCAN+rVV10, with Bader's analysis of the density", "program": "our DFT code", "known_error": "In our tests on over 100 crystals, our DFT code's and VASP's mean charges of an element differed by 0.01 e in the median, and by about 0.3 e at most, in perchlorates, where our DFT code's match a calculation with all the electrons."}, "notes": ["A Bader charge is not an oxidation state: in a salt it's usually smaller, and in an alloy it also counts how the atoms share the space.", "Our own script averages the atoms' charges, and gives any maximum of the density on a bond between two like atoms of a non-metal or metalloid to those atoms.", "The values leave out spin–orbit coupling.", "The remaining notes are on the crystal's structure and ground state.", "A partly filled 5f shell has several states in r²SCAN, and a calculation can end in one that is up to 0.1 eV per atom above the lowest, with another gap and another ranking of the magnetic orders.", "The ground state's moments on uranium are the spins alone, without the orbital moments that spin–orbit coupling brings. The real moments on uranium, and their order, may be quite different, or they may vanish.", "r²SCAN puts the filled 5f levels of uranium too high and the empty ones too low, so the real gap may be much wider than r²SCAN's, as it was by 1.5 to 2 eV in our tests of three dioxides.", "With spin–orbit coupling a gap in r²SCAN+rVV10 is usually too narrow, so it needn't be nearer the real one than the gap without.", "r²SCAN+rVV10 can choose the wrong magnetic order, or give one to a crystal that really has none."], "caution": "The crystal's structure or ground state is in some doubt; see the notes after the results.", "structure": {"cell": {"a": 7.634, "b": 12.697, "c": 12.715, "beta": 101.81}, "sites": [["Sr", "4e", 0, 0.0775, 0.25], ["U", "4e", 0, 0.4172, 0.25], ["Br", "8f", 0.107, 0.2625, 0.1225], ["Br", "8f", 0.1136, 0.4259, 0.6278], ["Br", "8f", 0.1533, 0.0839, 0.6195]], "relaxed_in": "r²SCAN+rVV10", "starting_structure": "a guess, made by putting other elements into another crystal's structure, and relaxing or resizing it with learned potentials"}, "values": {"mean_charges_e": {"Sr": 1.59, "U": 2.23, "Br": -0.64}, "mean_basin_volumes_Å3": {"Sr": 19.6, "U": 20.0, "Br": 42.1}}, "ground_state": {"method": "r²SCAN+rVV10", "program": "our DFT code", "energy_above_hull_meV_per_atom": 38, "magnetic_order": "ferromagnetic", "kind_of_order_is_decided_in_this_method": false}, "notes_on_the_results": {"notes": ["The basins leave out 3% of the cell, where the density is under 0.001 electrons per bohr³.", "The remaining notes are on the crystal's structure and ground state.", "The magnetic order is undecided, since the states that were compared may fill their orbitals differently."]}, "run_times": {"this_property": ["Our DFT code, r²SCAN+rVV10 single point with Bader charges (16 atoms, 63 k-points, spin-polarised): 1.9 min on 16 vCPUs (Intel Xeon)."]}}